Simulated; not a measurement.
{"formula": "Zr2ZnSi", "space_group": "P2_1/m", "property": "optical response and colour of a metal", "method": {"name": "r²SCAN", "program": "dft", "known_error": "In our tests on 21 metals, its reflectance near 633 nm missed the measured one by 4 percentage points in the median, but by 19 to 28 in copper, TiN and AuAl₂, and in an earlier test by 38 in VN."}, "notes": ["The spectrum is that of independent particles, without local fields or spin–orbit coupling. The free electrons' damping isn't calculated, but taken as 0.1 eV. The transitions between bands are smeared by 0.1 eV, and their lifetimes, which would smooth peaks and dips, are left out.", "A reflectance is a flat surface's at normal incidence, and the colour is that of its mirror reflection in daylight. They and ε are means over polarisations. The film is free-standing and has that mean ε, and the sunlight is AM1.5G. The sphere is far smaller than the wavelength, and a value for a range is a mean over photon energy.", "The lowest plasmon is taken as the first energy at which ε₁ rises through zero with an ε₂ under 2, or under 5 if that zero is sharp. The strongest peak of energy loss can lie far higher. Over 8 eV ε₁ often grazes zero, so the plasmon can be many eV wide, and another zero could have counted. Its energy hasn't been tested against measurement."], "structure": {"cell": {"a": 5.407, "b": 3.766, "c": 7.702, "beta": 110.05}, "sites": [["Zr", "2e", 0.2091, 0.25, 0.4249], ["Zr", "2e", 0.724, 0.25, 0.9307], ["Zn", "2e", 0.6302, 0.25, 0.2887], ["Si", "2e", 0.1385, 0.25, 0.7896]], "relaxed_in": "r²SCAN", "starting_structure": "a calculated one from the Alexandria database"}, "values": {"unscreened_plasma_energy_of_free_electrons_eV": 3.76, "least_unscreened_plasma_energy_over_polarisations_eV": 2.44, "polarisation_of_plasmon_and_onset": "in the direction in which the crystal conducts best", "lowest_plasmon_eV": 16.64, "interband_onset_eV": null, "reflectance_percent": {"450 nm": 43, "550 nm": 43, "633 nm": 45, "650 nm": 46}, "permittivity_at_633_nm": {"ε1": 3.8, "ε2": 15}, "interband_ε2": {"0.5 eV": 37, "0.75 eV": 25, "1 eV": 23, "1.25 eV": 18, "1.5 eV": 14, "2 eV": 14, "3 eV": 13, "5 eV": 8.4}, "colour_CIELAB": {"L*": 72, "a*": 2, "b*": 1, "C*": 2}, "sunlight_absorbed_by_an_opaque_piece_percent": 50, "daylight_through_a_10_nm_film_percent": 32, "width_of_hyperbolic_range_eV": 0.0, "absorption_of_a_small_sphere_in_water_um2_per_um3": {"400 to 700 nm": 15, "700 to 1350 nm": 7.3}, "mean_interband_ε2_from_800_to_2500_nm": 22}, "ground_state": {"method": "r²SCAN", "program": "dft", "energy_above_hull_meV_per_atom": 38, "magnetic_order": "none"}, "notes_on_the_results": {"notes": ["The free electrons' plasma energy is 3.76 eV (5.1 along b, 3.2 at 7° from a and 2.4 nearly perpendicular to the ab plane). The plasmon is given for light polarised in the direction in which the crystal conducts best. That polarisation's ε₁ first rises through zero at 1.58 eV, but with an ε₂ of 13 that is too damped to count as a plasmon. The lowest zero that is sharp, or has little loss, is the plasmon at 16.64 eV.", "Up to 8 eV, the mean ε₂ of the transitions between bands has a local peak of 12 at 6.7 eV. For light polarised in the direction in which the crystal conducts best, the ε₂ of the transitions between bands is already over 1 at 0.3 eV, the lowest energy that is looked at, so no onset is given. A clear window, in which it stays under 1 just above the plasmon, is looked for only where the plasmon lies under 5 eV.", "At 633 nm, by axis, ε is 1.2 + 18i at 16° from a, 2.6 + 13i along b and 7.7 + 13i at 36° from c. Depending on the polarisation, the reflectance runs from 41 to 51%, a contrast of 10 points.", "The absorption of a small sphere of it in water has no strong, clear peak between 0.5 and 5 eV, but rises to 43 μm² per μm³ by 5 eV. The sphere's plasmon needs ε₁ near −3.5 and a small ε₂.", "From 0.53 eV to 1.57 eV, ε₁ is negative for one polarisation and positive for another, and that is the widest of several such stretches. But to count as hyperbolic it has to be larger in size than ε₂ in both, and no such range is 0.05 eV wide. Within that stretch it comes nearest at 0.83 eV, where ε is −16 + 18i along b and 9.9 + 31i at 38° from c."]}, "run_times": {"this_property": ["r²SCAN single point with independent-particle optics (8 atoms, 420 k-points, 210-point k-mesh for the optics, 106 bands, k·p interpolation between the k-points): 95 s on 4 vCPUs (AMD EPYC)."]}}